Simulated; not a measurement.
{"formula": "CuCr2O4H", "space_group": "P-6m2", "property": "effective masses", "method": {"name": "r²SCAN+U without spin–orbit coupling or phonons, as the bare bands' conductivity masses, averaged over each edge's carriers at 300 K", "program": "The DFT code and BoltzTraP2 26.3.1"}, "notes": ["A carrier's mass is the harmonic mean over directions.", "The distance to the next band is the least at one k-point, among the states within 0.1 eV of the edge.", "The masses are averaged over magnetic domains.", "The moments are held in their order, which a real crystal may have lost at 300 K. Another order, even of nearly the same energy, can halve or double a heavy mass.", "Values are capped at 50 mₑ. A heavier mass is only rough, and the interpolation's noise can make it far too light.", "These masses can depend strongly on the U, and with the same U two codes differed by a quarter in one of our tests. Real carriers in such a crystal may hop as small polarons, which are left out.", "The remaining notes are on the crystal's structure and ground state.", "r²SCAN binds monovalent Cu in oxides too weakly against divalent Cu and the metal, by about 0.1 eV for each Cu atom in our test against measurement. So it makes Cu₂O unstable against CuO and Cu, though the real one is stable.", "In our tests on oxides, the gap in r²SCAN with a U missed measured ones by 0.5 eV on average, and was about as often too wide as too narrow.", "r²SCAN+U can choose the wrong magnetic order, or give one to a crystal that really has none."], "caution": "Some of these results are doubtful; see the notes after them.", "values": {"electron_mass_mₑ": 1.6, "electron_masses_by_direction_mₑ": {"in the ab plane": 1.5, "along c": 2.0}, "electron_density_of_states_mass_mₑ": 2.5, "effective_density_of_conduction_states_at_300_K_per_cm3": 9.9e+19, "distance_to_the_next_conduction_band_of_its_spin_eV": 0.0, "hole_mass_mₑ": 3.6, "hole_masses_by_direction_mₑ": {"in the ab plane": 2.4, "along c": "over 50"}, "hole_density_of_states_mass_mₑ": 20, "effective_density_of_valence_states_at_300_K_per_cm3": 2.3e+21, "distance_to_the_next_valence_band_of_its_spin_eV": 0.0}, "structure": {"cell": {"a": 2.979, "c": 10.104}, "sites": [["Cu", "1a", 0, 0, 0], ["Cr", "2h", "1/3", "2/3", 0.2817], ["O", "2g", 0, 0, 0.1817], ["O", "2i", "2/3", "1/3", 0.3812], ["H", "1f", "2/3", "1/3", 0.5]], "relaxed_in": "r²SCAN+U (U = 1 eV on Cr)", "starting_structure": "a calculated one from the Open Quantum Materials Database"}, "ground_state": {"method": "r²SCAN+U", "program": "dft", "energy_above_hull_meV_per_atom": 8, "magnetic_order": "antiferromagnetic"}, "notes_on_the_results": {"notes": ["Holes: 2.40 mₑ in the ab plane and over 240 along c, with a harmonic mean of 3.58. Their density-of-states mass, with all bands and valleys, is 20.1 mₑ. At the edge's own wavevector, the next band of its spin lies 0.82 eV lower. Among the states within 0.1 eV of the edge, that vertical distance falls to zero.", "The magnetic cell is twice as large as the crystal's primitive cell. That folds the bands, so the next band can be the same one, brought from another wavevector.", "The remaining notes are on the crystal's structure and ground state.", "In its magnetic order, a distortion strains the crystal by up to 0.5% and shifts atoms by up to 0.01 Å, which is averaged out in the structure that is given."], "on_the_method": {"known_error": "We have no test on magnets or on bands as narrow as its holes', whose masses depend strongly on the functional and the U, and whose real carriers often hop as small polarons."}}, "run_times": {"this_property": ["r²SCAN+U single point with band energies, 7 runs (16 atoms, 384 k-points, spin-polarised): from 25 s (bands at 1 k-point) to 2.0 min (bands at 320 k-points) on 16 vCPUs (Intel Xeon), summing to 8.7 min.", "BoltzTraP2, band interpolation and Boltzmann transport (16 atoms, 8 bands, 816 irreducible k-points): 33 s on 4 vCPUs (Intel Xeon).", "Together these used 2.4 vCPU-hours."]}}